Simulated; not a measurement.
{"formula": "CdMoTeO6", "space_group": "P-42_1m", "property": "dielectric response", "method": {"name": "r²SCAN perturbation theory for the field, and r²SCAN+rVV10 finite displacements for the vibrations, at 0 K", "program": "dft", "known_error": "In our tests against measurements, in r²SCAN, electronic permittivities under 5, in transition metals' compounds, were typically 10% off (4 crystals), and static ones from 20 to 40 were 16% off (20, mostly measured at room temperature)."}, "notes": ["The indices and the reflectance, at normal incidence, hold well below the gap and above the vibrations, and the polarisability is by Clausius and Mossotti's relation. A single permittivity is a mean over directions, and the single index and the reflectance follow from the mean electronic permittivity. The principal indices are listed lowest first, and the birefringence is their spread.", "Tensors have x along a and y in the plane of a and b, and a Born tensor is that of the atom at its site's listed position, with a row for each direction of the field. An element's sites are numbered in the structure's order.", "The listed frequencies are harmonic, at Γ and transverse, with each degenerate set given once. Stability away from Γ wasn't calculated.", "The static permittivity is for a cell that keeps its shape, so it leaves out any part from a piezoelectric strain.", "The values leave out spin–orbit coupling.", "The remaining notes are on the crystal's structure and ground state.", "In a wide-gap oxide of Ti, V, Nb, Ta, Mo or W, the gap in r²SCAN+rVV10 is typically 0 to 15% below the measured edge of absorption, by our tests."], "structure": {"cell": {"a": 5.261, "c": 8.991}, "sites": [["Cd", "2a", 0, 0, 0], ["Mo", "2c", 0, 0.5, 0.3155], ["Te", "2c", 0, 0.5, 0.7383], ["O", "4e", 0.1821, 0.6821, 0.4321], ["O", "4e", 0.2823, 0.7823, 0.7869], ["O", "4e", 0.306, 0.806, 0.1258]], "relaxed_in": "r²SCAN+rVV10", "starting_structure": "a measured one from the Crystallography Open Database"}, "values": {"static_permittivity": 23.1, "electronic_permittivity": 4.52, "ionic_permittivity": 18.5, "refractive_index": 2.13, "principal_refractive_indices": [1.973, 2.197, 2.197], "birefringence": 0.224, "reflectance_below_the_gap": 0.13, "electronic_polarisability_Å3_per_formula_unit": 16.0, "static_permittivity_tensor": [[30.8, 0, 0], [0, 30.8, 0], [0, 0, 7.63]], "electronic_permittivity_tensor": [[4.83, 0, 0], [0, 4.83, 0], [0, 0, 3.89]], "born_charges_e": [{"site": "Cd", "mean": 2.54, "tensor": [[2.41, -0.4, 0], [0.4, 2.41, 0], [0, 0, 2.81]]}, {"site": "Mo", "mean": 4.99, "tensor": [[5.59, -0.58, 0], [-0.58, 5.59, 0], [0, 0, 3.8]]}, {"site": "Te", "mean": 4.89, "tensor": [[5.74, 1.08, 0], [1.08, 5.74, 0], [0, 0, 3.18]]}, {"site": "O1", "mean": -1.57, "tensor": [[-1.58, -1.04, -0.51], [-1.04, -1.58, -0.51], [-0.51, -0.51, -1.54]]}, {"site": "O2", "mean": -2.63, "tensor": [[-3.22, -2.2, 0.56], [-2.2, -3.22, 0.56], [0.8, 0.8, -1.46]]}, {"site": "O3", "mean": -2.02, "tensor": [[-2.08, -0.22, -0.57], [-0.22, -2.08, -0.57], [-0.38, -0.38, -1.89]]}], "infrared_active_frequencies_cm-1": [50, 64, 100, 121, 125, 140, 178, 194, 205, 247, 291, 329, 336, 369, 393, 444, 626, 658, 666, 760, 899, 959], "permittivity_that_each_adds": [2.15, 1.37, 1.52, 3.63, 0.5, 0.27, 4.06, 2.06, 0.08, 0.2, 0.31, 0.13, 0.01, 0.0, 0.0, 0.98, 0.23, 0.31, 0.54, 0.01, 0.15, 0.03], "other_optical_frequencies_cm-1": [47, 114, 135, 156, 165, 283, 297, 307, 353, 375, 492, 520, 725, 761, 967], "highest_polar_longitudinal_frequency_cm-1": 974}, "measured": ["The measured birefringence is 0.2219, for light of 1,546.7 nm, optically negative, on a single crystal (Tian and co-authors).", "Measured: size of the birefringence 0.2868 (at 514 nm, optically negative, ordinary less extraordinary index)."], "ground_state": {"method": "r²SCAN+rVV10", "program": "dft", "energy_above_hull_meV_per_atom": 9, "magnetic_order": "none"}, "notes_on_the_results": {"notes": ["Of the 18.5 that the ions add to the mean permittivity, 4.06 comes from the vibration at 178 cm⁻¹ (kinetic energy 90% O), 3.63 from that at 121 cm⁻¹ (46% Te, 25% O and 23% Cd) and 2.15 from that at 50 cm⁻¹ (44% Te, 27% O, 15% Cd and 14% Mo). The polar vibrations' mean frequency, weighted by what each adds and taken over inverse squares, is 100 cm⁻¹.", "The lowest optical vibration's kinetic energy is 57% Cd and 43% O, and the highest one's 90% O."]}, "run_times": {"this_property": ["r²SCAN+rVV10 finite-difference Γ-point phonons with their ground state (18 atoms, 36 k-points): 69 s on 16 vCPUs (AMD EPYC).", "r²SCAN DFPT permittivity and Born charges with their ground state (18 atoms, 36 k-points, further k-points of its own for the field's response): 14 s on 16 vCPUs (Intel Xeon).", "Together these used 22 vCPU-minutes."]}}